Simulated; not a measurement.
{"formula": "Rb2Sm2PaTe6", "space_group": "C2/m", "property": "refractive index and optical absorption", "method": {"name": "r²SCAN+rVV10 by independent particles, moved to HSE06's gap, without excitons, local fields, phonons or spin–orbit coupling", "program": "our DFT code", "known_error": "We have no test on magnets or with 4f electrons held in the core, and in our tests on 54 other crystals with direct gaps over 1.2 eV, it missed the refractive index measured below the gap by 3% on average."}, "notes": ["Spin–orbit coupling, which is left out, splits a partly filled f shell, and may change the gap and this spectrum markedly.", "The onsets share the error of HSE06's gap. We have no test on such magnets, and in our tests on four magnetic dioxides of actinides HSE06 missed the measured gap by 0.3 eV on average.", "Coordinates of k are in the reciprocal axes of the conventional cell.", "The remaining notes are on the crystal's structure and ground state.", "Few compounds of Pa have been made, so a missing competing phase is likelier than usual.", "Sm is calculated as trivalent, with its 4f electrons held in the core, so their moment and levels are left out. Its PAW file is pslibrary's, regenerated with an added f projector that was set by agreement with VASP.", "Sm's empty 4f level may really lie below the conduction band, and narrow the gap.", "A partly filled 5f shell has several states in r²SCAN, and a calculation can end in one that is up to 0.1 eV per atom above the lowest, with another gap and another ranking of the magnetic orders.", "With moments on an open 5f shell, the gap in r²SCAN+rVV10 was typically one to two thirds of HSE06's in our tests, both without spin–orbit coupling, which may narrow them.", "With spin–orbit coupling a gap in r²SCAN+rVV10 is usually too narrow, so it needn't be nearer the real one than the gap without.", "The ground state's values with spin–orbit coupling are our DFT code's without it, plus the changes that VASP finds in r²SCAN, since our DFT code can't add it with our PAW files that hold 4f electrons in the core.", "r²SCAN+rVV10 can choose the wrong magnetic order, or give one to a crystal that really has none."], "caution": "Some of these results are doubtful; see the notes after them.", "structure": {"cell": {"a": 7.768, "b": 13.438, "c": 8.988, "beta": 106.99}, "sites": [["Rb", "4g", 0, 0.168, 0], ["Sm", "4h", 0, 0.3327, 0.5], ["Pa", "2c", 0, 0, 0.5], ["Te", "4i", 0.2619, 0, 0.2969], ["Te", "8j", 0.2347, 0.1633, 0.7044]], "relaxed_in": "r²SCAN+rVV10", "starting_structure": "a calculated one from the Alexandria database"}, "values": {"refractive_index_at_long_wavelengths": 2.32, "electronic_permittivity": 5.4, "refractive_index_at_589_nm": 2.52, "refractive_index_at_589_nm_by_polarisation": {"perpendicular to the ab plane": 2.3, "along b": 2.62, "along a": 2.62}, "birefringence_at_long_wavelengths": 0.195, "birefringence_at_589_nm": 0.313, "abbe_number": null, "onset_of_direct_absorption_at_1_per_μm_eV": 2.21, "onset_above_band_gap_eV": 0.24, "onset_of_direct_absorption_at_10_per_μm_eV": 3.67, "direct_absorption_at_589_nm_per_μm": 0, "efficiency_of_an_ideal_solar_cell_0.5_μm_thick_by_direct_absorption_percent": 10.7}, "ground_state": {"method": "r²SCAN+rVV10", "program": "our DFT code", "energy_above_hull_meV_per_atom": 12, "magnetic_order_without_4f_moments": "ferromagnetic", "kind_of_order_is_decided_in_this_method": false}, "notes_on_the_results": {"notes": ["Every transition is moved up by 1.39 eV, which makes the least direct gap 2.16 eV, as in HSE06. The band gap in HSE06 is 1.98 eV, and without a phonon or the flip of a spin nothing is absorbed between the two.", "The transition across r²SCAN+rVV10's least direct gap, at the zone-boundary point k = (0, 1, 0), is weak: its Kane energy 2|p|²/m is 0.03 eV, as a mean over polarisations. The first transition at that point whose mean Kane energy is 1 eV or more lies 1.57 eV higher.", "Some polarisation reaches 1 per μm at 2.19 eV, but from 3.17 to 3.47 eV none does, and only at 3.52 eV do they all. The first polarisation lies along a and the last along b, 90° apart. In between, the strongest absorption falls back to 0.28 per μm, at 3.42 eV.", "Up to 9 eV, the mean ε₂, smoothed by 0.1 eV, has peaks of 0.40 at 2.3 eV, 10 at 4.1 eV and 8.4 at 7.0 eV.", "The mean index rises by 0.0730 from 656 to 486 nm, for an Abbe number of 20.8, which doesn't count, since the crystal absorbs at or near those wavelengths.", "Sunlight (AM1.5G) offers 15.1 mA/cm² above the band gap of 1.98 eV, of which a film 500 nm thick on a mirror, with no reflection at its front, absorbs 7.0 by direct transitions. With only the radiative loss of a perfect absorber with that gap, a film's efficiency would be 10.7%. That is as uncertain as the absorption near the edge.", "The shift exceeds the gap that it corrects, so the strength of the absorption near the edge is uncertain. Where that absorption is strong, the index is uncertain too, even at long wavelengths. In a magnet one shift for all transitions is crude, and those within an ion's own shell, which colour many such crystals, are missing. With Pa, spin–orbit coupling could lower the edge by anything from almost nothing to about 1.2 eV, and no value from this spectrum is corrected for that. If p, d or f levels of Pa and Te form a band edge, spin–orbit coupling mixes them, which can brighten a weak or forbidden transition, though not one that parity forbids, and can shrink the spread between polarisations. The 4f electrons of Sm are held in the core, so every transition from or to them is missing, and the real crystal can absorb light below these onsets. r²SCAN+rVV10 misplaces the f levels of Pa, so the transitions from or to them are unreliable.", "A weaker band lies below the main absorption, and the onset at 1 per μm may be either's.", "The remaining notes are on the crystal's structure and ground state.", "The ground state's moments on protactinium are the spins alone, without the orbital moments that spin–orbit coupling brings. The real moments on protactinium, and their order, may be quite different, or they may vanish.", "The magnetic order is undecided, since the lowest states are too close to rank with confidence. The spins lie 7.8 Å or more apart and hardly couple, so they would be paramagnetic at all but the lowest temperatures.", "The ground state's band edges weren't searched for again with spin–orbit coupling, so its gap with that may be too wide."]}, "run_times": {"this_property": ["Our DFT code, HSE06 single point with band energies, 2 runs (11 atoms, 18 k-points, bands at 4 k-points, spin-polarised): 3.7 to 7.2 min each on 16 vCPUs.", "Our DFT code, PBEsol+U single point, 2 runs (11 atoms, 8 k-points, spin-polarised): 10 s to 2.2 min each on 4 vCPUs (AMD EPYC).", "Our DFT code, PBEsol+U search for the lowest filling of the orbitals (11 atoms, 8 k-points, spin-polarised, light settings): 28 s on 4 vCPUs (AMD EPYC).", "Our DFT code, r²SCAN+rVV10 single point with independent-particle optics, 2 runs (11 atoms, 100 k-points, spin-polarised): 1.8 min (1 k-point for the optics, 42 empty bands) and 23 min (97 empty bands, k·p interpolation between the k-points) on 16 vCPUs (Intel Xeon).", "Together these used 9.7 vCPU-hours."]}}